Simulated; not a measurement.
{"formula": "TiW", "space_group": "Pmma", "property": "magnetic moments under pressure", "method": {"name": "r²SCAN, from cells of slightly less and more volume with the shape and atoms relaxed, at 0 K", "program": "dft", "known_error": "In our tests of r²SCAN on three strongly magnetic metals, the net moment's fall with pressure was within 12% of the measured one in two of them, but three times too small in YFe₂, and in 29 crystals whose d ln m/d ln V was 1 or more, another meta-GGA found no magnetic order in half, and typically differed by a factor of two in the rest."}, "notes": ["The values leave out spin–orbit coupling.", "The remaining notes are on the crystal's structure and ground state.", "r²SCAN can give a metal moments that are too large, or that the real one lacks, and can choose the wrong order."], "caution": "The crystal's structure or ground state is in some doubt; see the notes after the results.", "structure": {"cell": {"a": 4.521, "b": 4.494, "c": 9.597}, "sites": [["Ti", "2e", 0.25, 0, 0.0858], ["Ti", "2e", 0.25, 0, 0.4007], ["Ti", "2f", 0.25, 0.5, 0.5932], ["W", "2e", 0.25, 0, 0.7584], ["W", "2f", 0.25, 0.5, 0.2453], ["W", "2f", 0.25, 0.5, 0.9127]], "relaxed_in": "r²SCAN", "starting_structure": "a calculated one from the Open Quantum Materials Database"}, "values": {"log_moment_slope_with_log_volume": 1.68, "hydrostatic_bulk_modulus_GPa": 182}, "ground_state": {"method": "r²SCAN", "program": "dft", "energy_above_hull_meV_per_atom": 69, "magnetic_order": "antiferromagnetic", "kind_of_order_is_decided_in_this_method": false}, "notes_on_the_results": {"notes": ["With 2% less and more volume (steps of 0.02 in ln V), and the shape and atoms relaxed, in the same magnetic order, the pressure changes by +3.79 and −3.47 GPa, which is a bulk modulus of 182 GPa. Each 1% of volume changes a by 0.28%, b by 0.28% and c by 0.44%.", "The integral of the spin density's size, which is 0.25 μB per atom, changes by −3.51% when squeezed and by +3.21% when stretched, so d ln m/d ln V is 1.68.", "The remaining notes are on the crystal's structure and ground state.", "Another structure of this formula, one from OQMD in space group Cmmm, lies 24 meV per atom below the crystal.", "The magnetic order is undecided, since the lowest states are too close to rank with confidence."]}, "run_times": {"this_property": ["r²SCAN relaxation in a fixed cell, 8 runs (24 atoms, 252 k-points, spin-polarised): from 54 s to 2.6 min (both of those: 3 steps) on 16 vCPUs, summing to 12 min."]}}